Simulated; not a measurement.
{"formula": "Sb2AsS2", "space_group": "C2/m", "property": "point defect", "of": {"defect": "P on S's site", "site": ["S", "4i", 0.2037, 0, 0.7369]}, "method": {"name": "r²SCAN+rVV10 supercell at one k-point, searched from several starting structures in PBEsol, corrected for its size, and set against HSE06's band edges", "program": "VASP 6.6.1, with our DFT code for the band edges and the permittivity, and pydefect 0.10.1 for the correction", "known_error": "Twenty-four acceptors' levels were 0.26 eV from measured ones on average, and mostly too deep; formation energies were 0.5 eV off for Schottky and Frenkel pairs, nearly all in halides, and a like calculation of neutral oxygen vacancies was 0.8 eV off."}, "notes": ["Only the nearest neighbours are listed, so longer bonds may be left out."], "caution": "The crystal's structure or ground state is in some doubt; see the notes after the results.", "values": {"host_band_gap_eV": 0.64, "stable_charges": [0, -1], "transition_levels": [{"charges": "0/-1", "above_valence_band_eV": 0.0, "below_conduction_band_eV": 0.64, "kind": "shallow acceptor"}], "formation_energy_with_fermi_level_at_valence_band_top_eV": {"+1": 1.17, "0": 0.66, "-1": 0.66}, "formation_energy_with_fermi_level_in_mid_gap_eV": 0.34, "growth_for_these_energies": {"favours_the_defect": "most", "chemical_potentials_from_elements_at_0_K_eV": {"P": 0.0, "S": -0.55}, "in_equilibrium_with": ["elemental P", "elemental Sb", "solid SbAs from the Materials Project"]}}, "structure": {"cell": {"a": 10.886, "b": 3.95, "c": 12.747, "beta": 116.44}, "sites": [["Sb", "4i", 0.0499, 0, 0.3301], ["Sb", "4i", 0.1909, 0, 0.1011], ["As", "4i", 0.3949, 0, 0.5117], ["S", "4i", 0.2037, 0, 0.7369], ["S", "4i", 0.3996, 0, 0.0747]], "relaxed_in": "r²SCAN+rVV10", "starting_structure": "a measured one from the Crystallography Open Database"}, "ground_state": {"method": "r²SCAN+rVV10", "program": "our DFT code", "energy_above_hull_meV_per_atom": 0, "magnetic_order": "none"}, "notes_on_the_results": {"notes": ["Charges from +1 to −1 were calculated, in a supercell of 50 atoms whose images lie 10.9 Å apart. There, at one mean-value k-point, away from Γ, VASP relaxed eight defect structures with PBEsol, and then, with r²SCAN+rVV10, the best at each charge that the defect held. A relaxation stops, often at its first step in the second functional, once it is predicted to gain under 4 meV more in the first or 8 meV in the second, and that gain is counted. One that runs out of steps may have up to 50 meV left. The size correction (after Kumagai and Oba) uses a static permittivity of 15 to over 200 by axis. Of two sites it is on the one that is lowest at a charge of −1, by 0.16 eV in PBEsol. Its other charges were started only there, and on another site its levels may differ.", "Aligned by the mean electrostatic potential, HSE06's valence-band top lies 0.13 eV below r²SCAN+rVV10's, and its conduction-band bottom 0.18 eV above r²SCAN+rVV10's, whose gap is 0.33 eV with the supercell's settings. These values leave out spin–orbit coupling, which narrows the ground state's gap by 0.03 eV. Unless it is said below, a deep level stays put while those edges move, so its depth changes by that edge's shift.", "The level (0/−1) is shallow: no deeper state of its hole was found by a search that began in PBEsol, and a hydrogen-like model with a calculated band mass of 0.34 free-electron masses binds it by under 0.01 eV. No positive state was found to be stable in the gap (though the crossing (+1/−1) lies only 0.25 eV inside the valence band).", "At a charge of −1, it has 3 Sb at 2.53 to 2.61 Å, where S had 3 Sb at 2.50 to 2.71 Å.", "At a charge of +1 it or the atoms near it can rearrange, but the best such structure that was found misses being stable by 0.51 eV where it comes nearest: it has 1 S at 2.15 Å and 3 Sb at 2.66 Å, where S had 3 Sb at 2.50 to 2.71 Å, and lies 0.7 Å off the site, and one S atom has moved 0.8 Å towards the defect's site.", "The remaining notes are on the crystal's structure and ground state.", "In r²SCAN+rVV10, a gap as narrow as this crystal's is often half the real one, or less."]}, "run_times": {"this_property": ["Our DFT code, r²SCAN single point, 2 runs (10 atoms): 4 s (36 k-points) and 11 s (180 k-points) on 4 vCPUs (AMD EPYC).", "Our DFT code, r²SCAN single point with band energies (10 atoms, 120 k-points, bands at 169 k-points): 8 s on 16 vCPUs (AMD EPYC).", "Our DFT code, r²SCAN single point with band energies, 4 runs (10 atoms): from 10 s (120 k-points, bands at 10 k-points) to 22 s (108 k-points, bands at 4 k-points) on 4 vCPUs, summing to 54 s.", "Our DFT code, HSE06 single point with band energies (10 atoms, 100 k-points, bands at 3 k-points): 41 min on 16 vCPUs (AMD EPYC).", "Our DFT code, r²SCAN DFPT Γ-point phonons, permittivity and Born charges with their ground state (10 atoms, 180 k-points, 288-point k-mesh for the field's response in a reduced basis): 28 min on 16 vCPUs (AMD EPYC).", "Our DFT code, r²SCAN DFPT Γ-point phonons with their ground state (10 atoms, 735 k-points): 35 min on 16 vCPUs (AMD EPYC).", "pydefect, finite-size charge corrections, 7 runs: 2 to 3 s each on 4 vCPUs (Intel Xeon), summing to 15 s.", "Its runs, timed or not, include those on the perfect crystal, and any on an element, but not those behind its hull of competing phases."]}}